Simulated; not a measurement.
{"formula": "Np(P2S6)2", "space_group": "I4_1/a", "property": "phonon spectrum", "method": {"name": "harmonic phonons by finite displacements in r²SCAN", "program": "The DFT code for the forces and phonopy 4.13 for the interpolation, with our own scripts for the force constants and sums", "known_error": "In our tests of r²SCAN on magnetic insulators, mostly with a U, the highest optical frequency at Γ, without any longitudinal shift, was typically 1% from the measured one and at worst 35% (17 crystals), and the entropy, which lacks the spins' part, up to 22% too low (4)."}, "notes": ["The force constants are from frozen waves at 4 distinct wavevectors, on a superlattice that is at least 19 Å across.", "The LO–TO splitting is from Born charges and ε∞ found by perturbation theory with PBEsol+U, on the crystal as relaxed in PBEsol+U, with a U of 4 eV on Np, so the longitudinal modes and the highest frequency are less sure than the rest.", "The optical frequencies at Γ are without the shift of the longitudinal modes.", "The sums over the modes are given whether or not the crystal survives to each temperature, and leave out anharmonicity, thermal expansion and the spins' part.", "An instability between the calculated wavevectors could be missed, as could a weak one to a uniform strain.", "The Debye temperature is that of a Debye spectrum with the same mean frequency, and can lie far from the usual one, which rests on the sound waves.", "The dispersion's lines are in the reciprocal axes of the conventional cell, and run from Γ up to the wave that doubles the primitive cell. A point with * is interpolated, which is least sure for the lowest branches, and can make a real mode imaginary. At ζ = 0 the longitudinal modes have their shift for that direction. Only the lowest and the highest modes are listed, and … stands for the rest.", "Wavevectors q are in the reciprocal axes of the conventional cell. After ≡ comes the shortest equivalent one.", "The vibrations are calculated without spin–orbit coupling, which can shift them with such heavy atoms.", "We haven't tested the vibrations of any compound of Np, Pu, Am or Cm against measurement.", "The remaining notes are on the crystal's structure and ground state.", "A partly filled 5f shell has several states in r²SCAN, and a calculation can end in one that is up to 0.1 eV per atom above the lowest, with another gap and another ranking of the magnetic orders.", "The ground state's moments on neptunium are the spins alone, without the orbital moments that spin–orbit coupling brings. The real moments on neptunium, and their order, may be quite different, or they may vanish.", "r²SCAN puts the filled 5f levels of neptunium too high and the empty ones too low, so the real gap may be much wider than r²SCAN's.", "With spin–orbit coupling a gap in r²SCAN is usually too narrow, so it needn't be nearer the real one than the gap without.", "r²SCAN can choose the wrong magnetic order, or give one to a crystal that really has none."], "caution": "The crystal's structure or ground state is in some doubt; see the notes after the results.", "values": {"has_imaginary_modes": false, "highest_frequency_cm-1": 626, "optical_frequencies_at_gamma_cm-1": [36, 36, 47, 58, 58, 58, 63, 64, 67, 67, 78, 78, 80, 80, 80, 81, 94, 94, 101, 101, 111, 111, 113, 121, 125, 125, 127, 127, 131, 131, 139, 139, 145, 148, 155, 156, 160, 160, 163, 182, 182, 186, 188, 217, 217, 218, 227, 231, 231, 232, 233, 246, 250, 250, 250, 250, 250, 251, 254, 254, 254, 258, 280, 313, 318, 318, 328, 377, 377, 377, 379, 385, 385, 385, 392, 425, 426, 426, 427, 541, 541, 541, 544, 545, 545, 546, 566, 604, 609, 610, 610, 614, 619, 619, 620, 621, 622, 622, 625], "highest_longitudinal_frequency_at_gamma_cm-1": 626, "frequencies_at_zone_boundary_cm-1": {"q = (1/2, 1/2, 0)": [17, 17, 36, 36, 47, 47, 51, 51, 53, 53, 63, 63, 75, 75, 79, 79, 81, 81, 90, 90, 93, 93, 107, 107, 112, 112, 122, 122, 125, 125, 131, 131, 139, 139, 144, 144, 146, 146, 159, 159, 161, 161, 184, 184, 186, 186, 218, 218, 226, 226, 230, 230, 232, 232, 242, 242, 249, 249, 252, 252, 254, 254, 256, 256, 273, 273, 315, 315, 323, 323, 377, 377, 378, 378, 385, 385, 392, 392, 426, 426, 426, 426, 542, 542, 543, 543, 545, 545, 566, 566, 606, 606, 611, 611, 616, 616, 620, 620, 622, 622, 626, 626], "q = (0, 0, 1) ≡ (1, 0, 0)": [19, 19, 35, 35, 50, 50, 53, 53, 54, 54, 66, 66, 72, 72, 72, 72, 79, 79, 93, 93, 98, 98, 100, 100, 118, 118, 120, 120, 124, 124, 132, 132, 138, 138, 143, 143, 151, 151, 158, 158, 159, 159, 183, 183, 187, 187, 219, 219, 227, 227, 231, 231, 231, 231, 242, 242, 245, 245, 252, 252, 255, 255, 256, 256, 274, 274, 317, 317, 321, 321, 377, 377, 378, 378, 384, 384, 393, 393, 426, 426, 426, 426, 539, 539, 543, 543, 545, 545, 569, 569, 609, 609, 610, 610, 614, 614, 615, 615, 625, 625, 626, 626], "q = (1/2, 0, 1/2)": [28, 34, 39, 39, 40, 45, 58, 59, 61, 63, 66, 68, 69, 72, 74, 80, 82, 87, 88, 90, 90, 101, 103, 113, 113, 120, 120, 121, 123, 126, 127, 130, 134, 138, 139, 144, 146, 152, 157, 158, 159, 161, 182, 183, 185, 189, 219, 221, 224, 228, 229, 232, 235, 237, 244, 244, 245, 245, 250, 250, 251, 252, 252, 254, 264, 282, 318, 320, 321, 322, 377, 377, 377, 378, 384, 385, 388, 396, 425, 426, 426, 427, 540, 540, 544, 544, 545, 546, 551, 577, 608, 610, 611, 614, 614, 614, 618, 619, 620, 621, 623, 623]}, "dispersion_cm-1": {"(ζ, 0, 0)": {"ζ = 0": [0, 0, 0, 36, 36, 47, 58, 58, 58, 63, 64, 67, 67, 78, 79, 80, 81, 81, 81, 94, 94, "…", 619, 621, 622, 622, 625, 625], "ζ = 1/2*": [14, 17, 31, 33, 43, 48, 48, 56, 57, 61, 61, 66, 69, 71, 77, "…", 619, 623, 623, 625, 626], "ζ = 1": [19, 19, 35, 35, 50, 50, 53, 53, 54, 54, 66, 66, 72, 72, 72, 72, 79, 79, 93, 93, 98, 98, 100, 100, 118, 118, 120, 120, 124, 124, "…", 610, 610, 614, 614, 615, 615, 625, 625, 626, 626]}, "(ζ, ζ, 0)": {"ζ = 0": [0, 0, 0, 36, 36, 47, 58, 58, 58, 63, 64, 67, 67, 78, 79, 80, 81, 81, 81, 94, 94, "…", 619, 621, 622, 622, 625, 625], "ζ = 1/4*": [10, 14, 23, 33, 41, 49, 52, 55, 56, 62, 64, 64, 72, 72, 79, "…", 621, 621, 622, 625, 625], "ζ = 1/2": [17, 17, 36, 36, 47, 47, 51, 51, 53, 53, 63, 63, 75, 75, 79, 79, 81, 81, 90, 90, 93, 93, 107, 107, 112, 112, 122, 122, 125, 125, "…", 611, 611, 616, 616, 620, 620, 622, 622, 626, 626]}, "(0, 0, ζ)": {"ζ = 0": [0, 0, 0, 36, 36, 47, 58, 58, 58, 63, 64, 67, 67, 78, 78, 80, 81, 81, 81, 94, 94, 101, 101, "…", 619, 619, 619, 621, 622, 622, 626], "ζ = 1/2*": [29, 29, 41, 41, 49, 49, 50, 56, 57, 63, 66, 66, 68, 77, 77, 77, 83, 84, 86, 86, 99, "…", 616, 616, 618, 621, 622, 623, 623], "ζ = 1": [19, 19, 35, 35, 50, 50, 53, 53, 54, 54, 66, 66, 72, 72, 72, 72, 79, 79, 93, 93, 98, 98, 100, 100, 118, 118, 120, 120, 124, 124, "…", 610, 610, 614, 614, 615, 615, 625, 625, 626, 626]}}, "density_of_states": {"bin_width_cm-1": 40, "percent_of_modes": [4, 12, 10, 14, 5, 8, 11, 3, 2, 8, 4, 0, 0, 7, 1, 12]}, "mean_frequency_cm-1": 270, "mean_frequency_by_element_cm-1": {"Np": 91, "P": 398, "S": 242}, "debye_temperature_of_the_mean_frequency_K": 518, "widest_gap_cm-1": 112, "branch_groups": [{"branches": 42, "range_cm-1": [0, 163], "kinetic_energy_percent": {"S": 74, "Np": 13, "P": 13}}, {"branches": 4, "range_cm-1": [182, 190], "kinetic_energy_percent": {"S": 89, "P": 11}}, {"branches": 20, "range_cm-1": [217, 286], "kinetic_energy_percent": {"S": 85, "P": 13}}, {"branches": 4, "range_cm-1": [313, 328], "kinetic_energy_percent": {"S": 74, "P": 26}}, {"branches": 8, "range_cm-1": [377, 399], "kinetic_energy_percent": {"S": 67, "P": 33}}, {"branches": 4, "range_cm-1": [425, 427], "kinetic_energy_percent": {"S": 99}}, {"branches": 8, "range_cm-1": [539, 588], "kinetic_energy_percent": {"P": 56, "S": 44}}, {"branches": 12, "range_cm-1": [604, 626], "kinetic_energy_percent": {"P": 61, "S": 39}}], "zero_point_energy_meV_per_atom": 50.2, "vibrational_free_energy_meV_per_atom": {"50 K": 49, "100 K": 46, "200 K": 30, "298 K": 5, "600 K": -110, "1000 K": -319}, "vibrational_entropy_J_per_K_mol_atoms": {"50 K": 3.9, "100 K": 10.0, "200 K": 20.3, "298 K": 28.1, "600 K": 43.8, "1000 K": 56.2}, "isochoric_heat_capacity_J_per_K_mol_atoms": {"50 K": 6.1, "100 K": 11.7, "200 K": 18.0, "298 K": 20.9, "600 K": 23.7, "1000 K": 24.5}, "isochoric_specific_heat_at_298_K_J_per_g_K": 0.477, "mean_on_site_force_constant_N_per_m": {"Np": 163, "P": 369, "S": 161}, "rms_displacement_along_one_axis_at_298_K_Å": {"Np": 0.122, "P": 0.133, "S": 0.16}, "rms_displacement_along_one_axis_at_0_K_Å": {"Np": 0.035, "P": 0.052, "S": 0.062}, "rms_displacement_by_axis_at_298_K_Å": {"Np": {"c": 0.092, "perpendicular to c": 0.134}, "P": {"c": 0.105, "perpendicular to c": 0.146}, "S": {"c": 0.134, "perpendicular to c": 0.171}}}, "structure": {"origin_choice": 2, "cell": {"a": 13.167, "c": 9.862}, "sites": [["Np", "4a", 0, 0.25, 0.125], ["P", "16f", 0.0063, 0.0662, 0.3807], ["S", "16f", 0.0635, 0.4194, 0.5745], ["S", "16f", 0.0833, 0.3665, 0.9034], ["S", "16f", 0.0919, 0.4282, 0.2267]], "relaxed_in": "r²SCAN", "starting_structure": "a measured one from the Crystallography Open Database"}, "ground_state": {"method": "r²SCAN", "program": "dft", "energy_above_hull_meV_per_atom": 0, "magnetic_order": "ferromagnetic", "kind_of_order_is_decided_in_this_method": false}, "notes_on_the_results": {"notes": ["The zone's boundary is listed only where a wave doubles the cell. The softest mode there has 51% of its kinetic energy on S, 36% on Np and 13% on P, and moves the atoms mostly perpendicular to c. S moves furthest.", "The forces are those of its calculated ferromagnetic order at 0 K.", "The remaining notes are on the crystal's structure and ground state.", "Its volume ends 6% larger than in the measured structure from which it began, which is beyond the usual error.", "The magnetic order is undecided, since the lowest states are too close to rank with confidence. The spins lie 7.0 Å or more apart and hardly couple, so they would be paramagnetic at all but the lowest temperatures."]}, "run_times": {"this_property": ["r²SCAN single point, 117 runs (spin-polarised): from 84 s (34 atoms, 32 k-points) to 14 min (68 atoms, 16 k-points) on 16 vCPUs (AMD EPYC), summing to 18 h.", "PBEsol+U single point, 3 runs (34 atoms, spin-polarised): from 30 s (3×3×3 k-mesh) to 45 s (45 k-points) on 16 vCPUs (AMD EPYC), summing to 1.8 min.", "PBEsol+U search for the lowest filling of the orbitals (34 atoms, 2×2×2 k-mesh, spin-polarised, light settings): 4.2 min on 4 vCPUs (AMD EPYC).", "PBEsol+U relaxation (34 atoms, 3×3×3 k-mesh, spin-polarised, 7 steps): 2.1 min on 16 vCPUs (AMD EPYC).", "PBEsol+U single point with band energies, 3 runs (34 atoms, 45 k-points, spin-polarised): from 57 s (bands at 30 k-points) to 68 s (bands at 39 k-points) on 16 vCPUs (AMD EPYC), summing to 3.2 min.", "PBEsol+U DFPT permittivity and Born charges with their ground state (34 atoms, 32 k-points, 192-point k-mesh for the field's response in a reduced basis, spin-polarised): 19 min on 32 vCPUs (Intel Xeon).", "phonopy, phonon spectrum and thermal properties from given force constants (34 atoms): 10 s on 4 vCPUs (AMD EPYC).", "phonopy, phonon density of states from given force constants (34 atoms): 4 s on 4 vCPUs (AMD EPYC).", "phonopy, phonon dispersion from given force constants (34 atoms): 2 s on 4 vCPUs (AMD EPYC).", "Together these used 299 vCPU-hours."]}}